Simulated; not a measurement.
{"material": "amorphous SiO₂/largely crystalline HfO₂ with an oxide layer of 75% P and 25% Ge", "family": "dipole layers between amorphous silica and largely crystalline hafnia", "design": {"dopant": "P", "codopant": "Ge", "share": 25}, "added_cations_1e14_per_cm2": {"Ge": 1.81, "P": 5.44}, "method": "Learned potentials made this structure. NEP89 quenched the two films, and PET-MAD relaxed them, and then, with every mass set to 25 u, melted the middle of the stack at 5000 K, held it at 3200 K for 4.5 ps, cooled it to 1400 K in 9 ps and then to 100 K, and relaxed it. r²SCAN at 500 eV (PAW, Γ point, dipole correction) then relaxed it for up to 12 steps, towards 0.12 eV/Å. Atoms tagged 0 stayed where the potentials put them, and those tagged 2 moved as one body. The undoped stacks' and crystalline oxides' values were calculated beforehand in the DFT code, with the same PAW files. A threshold shift is the vacuum step of a blank, which is the same stack with a layer of HfO₂, less this stack's. In trials with P alone, no chain of bonds joined the silica to the hafnia in 3 of 16 cells. The shift of such a cell is that of two separate faces with the oxide between them, and not of a bonded gate stack.", "check_against_measurements": "This method missed its check: for six elements, differences between mean shifts were 0.32 V off, where 0.25 was allowed and predicting no change gives 0.44. That supports a large change's direction, and not its size. The other quantities are unchecked. No measured shift was compared for Ge. No measured shift was compared for P.", "limits": "There is no silicon channel, gate metal or fixed charge, and the layer was put at the interface by hand. The potentials have no explicit long-range electrostatics. PET-MAD's energies favour large dipoles more than r²SCAN's do, so it probably exaggerates differences between layers. The slab's free faces can set its gap. The melt's height is fixed by an assumed volume for each oxide, which the added thickness mostly repeats.", "note": "This is one small glass. Its step scatters from glass to glass by 0.6 to 1.2 V, depending on the layer, so only the mean of many is a prediction. A state's shares are as the DFT code divides it among the atoms, and another division would give other shares.", "zero_of_the_shifts": "The blank only adds HfO₂ to HfO₂, which should shift nothing, yet its vacuum step lies 0.26 ± 0.05 V from that of the stack with no layer, for an unknown cause. So the zero of these shifts is unsure by about that much, and those from the blank were mostly more negative than the measured ones. This layer's mean shift is negative from the blank and positive from the stack with no layer, so the calculation doesn't show which way it moves a threshold.", "threshold_shift_of_all_cells_V": {"mean": -0.185, "standard_error": 0.107, "cells": 119, "mean_from_the_stack_with_no_layer": 0.08}, "r2SCAN": {"vacuum_step_hafnia_less_silica_eV": -1.171, "slab_gap_eV": 4.061, "highest_filled_state_shares": {"Si": 0.0, "O": 0.94, "Hf": 0.04, "Ge": 0.0, "P": 0.01}, "lowest_empty_state_shares": {"Si": 0.0, "O": 0.39, "Hf": 0.6, "Ge": 0.0, "P": 0.0}, "threshold_shift_V": -0.07, "largest_force_left_eV_per_angstrom": 0.113, "dopants": {"Ge": {"effective_coordination_number": 4.31, "oxygen_bond_angstrom": 1.782, "share_of_its_oxygens_on_Si": 0.0, "share_of_its_oxygens_on_Hf": 0.67}, "P": {"effective_coordination_number": 3.89, "oxygen_bond_angstrom": 1.542, "share_of_its_oxygens_on_Si": 0.29, "share_of_its_oxygens_on_Hf": 0.5}}, "Si_O_Si_bridges": 43, "oxygens_on_one_Si": 10, "O_O_bonds": 0}, "structure_from_the_learned_potentials": {"cell_angstrom": [10.5, 10.5, 30.0], "elements": "Si Si O O O O Si Si O Si Si Si O O Si O O O O O Si Si Si O Si Si O O Si Si O Si O O O O O Si Si O O O O O O O O O O O Si O Si O O O Si O O O Si O O O O O O O O Si Si O O O O O Hf Hf Hf O O O Hf O O O O O Hf O Hf O Hf O O O O Hf O O Hf O Hf Hf Hf O O Hf Hf O Hf O O O O O Hf O O O O O Hf Hf Hf O Hf O Hf O O O O O O Hf O O O O O Hf O Hf O O O O Ge O O P O O O P O O O P P O O Ge O O P O P O O", "tags": "111011101000100000101010100111110001000011100110010010100101111001100101112111111212122221212121122212221112112222121112212121122211112222221121111111111111111111111111111", "positions_angstrom": [[4.645, 9.773, 11.816], [8.163, 1.0, 9.212], [1.916, 5.725, 9.566], [2.651, 1.291, 7.233], [10.082, 7.493, 13.203], [7.459, 9.595, 12.371], [2.46, 7.337, 14.642], [8.625, 1.405, 6.124], [7.083, 6.895, 12.444], [2.862, 2.906, 7.164], [1.826, 6.92, 8.516], [10.411, 3.842, 6.074], [2.599, 6.14, 13.546], [6.499, 3.457, 7.397], [7.624, 4.631, 7.441], [4.256, 3.054, 6.242], [7.015, 5.874, 6.617], [8.949, 10.359, 5.701], [5.362, 8.445, 11.258], [7.37, 8.236, 5.575], [0.121, 0.285, 10.937], [3.783, 0.12, 7.271], [2.508, 4.288, 9.975], [3.461, 9.398, 6.24], [6.948, 8.215, 11.594], [7.291, 8.768, 8.782], [8.755, 1.414, 7.767], [7.072, 1.321, 13.641], [0.19, 3.197, 11.588], [7.943, 3.934, 10.312], [10.473, 1.614, 11.816], [3.511, 4.922, 12.933], [2.096, 7.242, 5.37], [6.136, 8.044, 7.892], [7.091, 1.838, 5.638], [3.086, 3.643, 13.837], [9.135, 4.276, 6.987], [0.604, 6.722, 5.858], [6.324, 7.329, 6.428], [3.176, 3.6, 8.622], [5.655, 0.601, 11.542], [1.817, 8.595, 13.79], [7.65, 2.368, 9.924], [7.843, 4.937, 9.005], [9.776, 2.42, 5.492], [7.66, 8.037, 10.167], [1.732, 8.308, 9.373], [1.421, 3.504, 6.657], [3.222, 7.095, 7.693], [9.397, 3.976, 11.019], [3.409, 7.758, 6.215], [8.639, 8.682, 7.822], [6.612, 5.386, 12.711], [4.869, 7.239, 5.706], [3.166, 9.76, 11.269], [10.0, 7.893, 5.593], [8.78, 8.806, 6.174], [1.355, 0.309, 9.871], [7.026, 10.352, 9.03], [6.887, 4.441, 11.435], [1.562, 3.263, 14.292], [5.073, 5.28, 13.155], [1.321, 3.309, 10.435], [5.224, 0.85, 7.046], [3.758, 9.966, 8.732], [0.644, 3.749, 13.021], [3.387, 4.594, 11.325], [0.204, 5.249, 5.237], [0.657, 6.54, 7.475], [2.507, 9.68, 9.761], [5.748, 2.313, 6.525], [9.27, 0.207, 10.077], [1.321, 9.521, 16.812], [1.216, 0.621, 19.405], [7.874, 2.416, 24.758], [8.187, 7.294, 19.125], [4.847, 7.193, 16.955], [4.459, 4.196, 20.743], [4.507, 7.738, 20.705], [5.374, 3.863, 18.817], [3.443, 2.725, 17.487], [2.624, 5.92, 24.751], [10.267, 7.665, 20.449], [10.316, 2.418, 24.7], [1.535, 1.656, 14.573], [7.876, 5.914, 24.752], [2.618, 9.419, 24.755], [10.27, 7.671, 22.744], [9.021, 7.667, 24.33], [8.226, 9.848, 17.446], [6.434, 9.415, 23.23], [0.894, 2.651, 21.027], [9.022, 0.664, 24.332], [0.834, 5.9, 20.974], [7.547, 4.162, 22.941], [4.143, 5.219, 17.07], [8.157, 4.367, 19.532], [3.768, 0.666, 24.33], [5.02, 0.665, 22.746], [7.549, 0.663, 22.944], [10.084, 3.506, 16.895], [5.021, 7.664, 22.743], [3.768, 7.668, 24.327], [3.77, 4.167, 24.332], [10.254, 0.479, 20.635], [8.96, 6.075, 21.183], [3.569, 2.203, 20.376], [1.185, 5.92, 23.224], [7.147, 9.109, 19.145], [0.808, 9.229, 21.172], [6.434, 5.914, 23.229], [7.548, 7.667, 22.942], [5.02, 4.166, 22.747], [10.272, 0.666, 22.744], [0.717, 1.872, 17.281], [10.317, 5.919, 24.697], [0.432, 0.57, 15.737], [0.325, 3.922, 18.75], [6.202, 9.241, 21.043], [2.298, 7.671, 22.936], [2.299, 0.67, 22.939], [3.648, 9.52, 20.523], [6.433, 2.412, 23.23], [7.264, 2.452, 19.395], [1.182, 9.42, 23.225], [6.154, 5.791, 21.013], [4.781, 0.608, 20.67], [10.312, 9.42, 24.7], [1.185, 2.419, 23.227], [2.623, 2.419, 24.756], [8.891, 1.996, 20.35], [5.531, 7.542, 19.003], [3.66, 5.985, 21.028], [8.153, 2.493, 17.563], [5.059, 9.415, 24.698], [9.021, 4.164, 24.328], [5.065, 2.415, 24.704], [5.067, 5.919, 24.703], [7.87, 9.416, 24.763], [2.299, 4.169, 22.941], [6.521, 0.672, 16.174], [10.115, 4.293, 20.642], [10.271, 4.165, 22.742], [1.844, 2.414, 19.048], [5.16, 9.918, 13.428], [3.025, 4.395, 19.168], [10.254, 9.83, 14.306], [0.951, 4.033, 15.58], [7.615, 5.945, 20.07], [6.077, 2.559, 21.105], [0.655, 7.708, 18.478], [1.608, 8.095, 17.33], [7.537, 5.001, 14.007], [9.295, 1.93, 15.433], [6.43, 6.023, 16.085], [7.167, 9.71, 16.31], [3.064, 7.907, 17.816], [6.6, 3.485, 15.665], [1.48, 7.166, 16.026], [6.464, 0.216, 12.891], [4.007, 4.036, 18.0], [6.255, 0.623, 19.227], [0.383, 9.517, 11.919], [7.596, 2.016, 15.912], [8.652, 4.856, 16.215], [3.922, 7.622, 15.26], [7.295, 4.908, 15.539], [7.553, 9.134, 15.026], [0.277, 8.77, 13.32], [6.046, 8.935, 17.1], [8.964, 9.478, 20.133]]}, "structure_after_r2SCAN": {"cell_angstrom": [10.5, 10.5, 30.0], "elements": "Si Si O O O O Si Si O Si Si Si O O Si O O O O O Si Si Si O Si Si O O Si Si O Si O O O O O Si Si O O O O O O O O O O O Si O Si O O O Si O O O Si O O O O O O O O Si Si O O O O O Hf Hf Hf O O O Hf O O O O O Hf O Hf O Hf O O O O Hf O O Hf O Hf Hf Hf O O Hf Hf O Hf O O O O O Hf O O O O O Hf Hf Hf O Hf O Hf O O O O O O Hf O O O O O Hf O Hf O O O O Ge O O P O O O P O O O P P O O Ge O O P O P O O", "tags": "111011101000100000101010100111110001000011100110010010100101111001100101112111111212122221212121122212221112112222121112212121122211112222221121111111111111111111111111111", "positions_angstrom": [[4.609, 9.726, 11.743], [8.164, 0.986, 9.198], [1.957, 5.743, 9.584], [2.651, 1.291, 7.233], [9.989, 7.309, 12.738], [7.432, 9.537, 12.275], [2.355, 7.084, 14.422], [8.625, 1.405, 6.124], [6.946, 6.828, 12.404], [2.862, 2.906, 7.164], [1.826, 6.92, 8.516], [10.411, 3.842, 6.074], [2.49, 5.881, 13.355], [6.499, 3.457, 7.397], [7.624, 4.631, 7.441], [4.256, 3.054, 6.242], [7.015, 5.874, 6.617], [8.949, 10.359, 5.701], [5.34, 8.428, 11.135], [7.37, 8.236, 5.575], [0.118, 0.252, 10.842], [3.783, 0.12, 7.271], [2.463, 4.257, 9.94], [3.461, 9.398, 6.24], [6.907, 8.135, 11.532], [7.291, 8.768, 8.782], [8.755, 1.414, 7.767], [7.051, 1.203, 13.594], [0.142, 3.161, 11.517], [7.914, 3.916, 10.289], [10.412, 1.576, 11.712], [3.487, 4.695, 12.864], [2.096, 7.242, 5.37], [6.136, 8.044, 7.892], [7.091, 1.838, 5.638], [3.105, 3.409, 13.775], [9.135, 4.276, 6.987], [0.604, 6.722, 5.858], [6.324, 7.329, 6.428], [3.176, 3.6, 8.622], [5.621, 0.569, 11.517], [1.699, 8.334, 13.57], [7.656, 2.345, 9.911], [7.843, 4.937, 9.005], [9.776, 2.42, 5.492], [7.669, 7.983, 10.134], [1.695, 8.326, 9.325], [1.421, 3.504, 6.657], [3.222, 7.095, 7.693], [9.331, 3.974, 11.055], [3.409, 7.758, 6.215], [8.639, 8.682, 7.822], [6.538, 5.297, 12.639], [4.869, 7.239, 5.706], [3.12, 9.728, 11.244], [10.0, 7.893, 5.593], [8.78, 8.806, 6.174], [1.372, 0.343, 9.804], [7.026, 10.352, 9.03], [6.783, 4.39, 11.338], [1.571, 2.999, 14.173], [5.022, 5.129, 13.128], [1.206, 3.332, 10.311], [5.224, 0.85, 7.046], [3.758, 9.966, 8.732], [0.693, 3.626, 12.937], [3.387, 4.385, 11.264], [0.204, 5.249, 5.237], [0.657, 6.54, 7.475], [2.486, 9.68, 9.725], [5.748, 2.313, 6.525], [9.272, 0.138, 9.993], [1.242, 9.169, 16.554], [1.166, 0.151, 19.086], [7.76, 1.918, 24.426], [8.076, 6.804, 18.792], [4.725, 6.814, 16.701], [4.373, 3.732, 20.407], [4.388, 7.263, 20.394], [5.262, 3.423, 18.455], [3.315, 2.32, 17.131], [2.51, 5.422, 24.42], [10.137, 7.199, 20.14], [10.201, 1.921, 24.369], [1.521, 1.372, 14.328], [7.762, 5.416, 24.421], [2.503, 8.922, 24.424], [10.155, 7.173, 22.412], [8.906, 7.17, 23.999], [8.122, 9.432, 17.189], [6.319, 8.918, 22.899], [0.76, 2.138, 20.71], [8.907, 0.167, 24.001], [0.715, 5.417, 20.656], [7.432, 3.664, 22.61], [3.996, 4.834, 16.765], [8.057, 3.862, 19.243], [3.653, 0.169, 23.999], [4.906, 0.168, 22.414], [7.435, 0.165, 22.613], [9.962, 3.12, 16.678], [4.906, 7.167, 22.412], [3.654, 7.171, 23.996], [3.656, 3.67, 24.001], [10.187, -0.003, 20.297], [8.828, 5.6, 20.873], [3.473, 1.737, 20.057], [1.07, 5.423, 22.893], [7.053, 8.634, 18.848], [0.704, 8.737, 20.843], [6.32, 5.417, 22.898], [7.434, 7.169, 22.611], [4.906, 3.668, 22.416], [10.157, 0.169, 22.413], [0.583, 1.457, 17.034], [10.202, 5.422, 24.366], [0.406, 0.247, 15.453], [0.247, 3.499, 18.491], [6.093, 8.753, 20.728], [2.184, 7.173, 22.605], [2.185, 0.172, 22.608], [3.536, 9.044, 20.238], [6.319, 1.915, 22.899], [7.157, 1.938, 19.037], [1.067, 8.922, 22.894], [6.052, 5.296, 20.677], [4.666, 0.128, 20.345], [10.198, 8.922, 24.368], [1.07, 1.921, 22.896], [2.508, 1.922, 24.425], [8.775, 1.444, 19.958], [5.425, 7.073, 18.692], [3.556, 5.509, 20.71], [8.049, 2.088, 17.218], [4.944, 8.918, 24.367], [8.907, 3.666, 23.996], [4.95, 1.918, 24.373], [4.952, 5.422, 24.372], [7.755, 8.918, 24.432], [2.184, 3.671, 22.61], [6.44, 0.326, 15.959], [9.995, 3.831, 20.341], [10.156, 3.667, 22.411], [1.751, 1.965, 18.75], [5.128, 9.816, 13.358], [2.922, 3.946, 18.852], [10.096, 9.504, 14.087], [0.917, 3.681, 15.481], [7.509, 5.453, 19.731], [5.982, 2.075, 20.765], [0.514, 7.315, 18.172], [1.498, 7.742, 17.075], [7.533, 4.851, 13.853], [9.262, 1.59, 15.136], [6.349, 5.684, 15.931], [7.047, 9.355, 16.068], [2.941, 7.524, 17.583], [6.575, 3.189, 15.37], [1.371, 6.833, 15.763], [6.422, 0.102, 12.828], [3.885, 3.62, 17.663], [6.135, 0.131, 18.919], [0.398, 9.454, 11.759], [7.52, 1.651, 15.517], [8.592, 4.55, 16.059], [3.817, 7.382, 15.025], [7.248, 4.611, 15.363], [7.421, 8.807, 14.767], [0.189, 8.549, 13.044], [5.927, 8.558, 16.835], [8.865, 8.98, 19.834]]}, "run_times": ["melt and quench of 2 cells with the learned potential PET-MAD, 64 runs (171 atoms): 2,592 to 8,457 s each on 4 vCPUs (AMD EPYC, Intel Xeon).", "r²SCAN relaxation, 127 runs (171 atoms): 116 to 1,870 s each on 16 vCPUs (AMD EPYC, Intel Xeon).", "HSE06 single point, 4 runs (171 atoms): 499 to 594 s each on 16 vCPUs (AMD EPYC)."]}